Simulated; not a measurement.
{"formula": "Ca2Pd3AuSn4", "space_group": "P-4m2", "property": "optical response and colour of a metal", "method": {"name": "r²SCAN", "program": "dft", "known_error": "In our tests on 21 metals, its reflectance near 633 nm missed the measured one by 4 percentage points in the median, but by 19 to 28 in copper, TiN and AuAl₂, and in an earlier test by 38 in VN."}, "notes": ["The spectrum is that of independent particles, without local fields or spin–orbit coupling. The free electrons' damping isn't calculated, but taken as 0.1 eV. The transitions between bands are smeared by 0.1 eV, and their lifetimes, which would smooth peaks and dips, are left out.", "A reflectance is a flat surface's at normal incidence, and the colour is that of its mirror reflection in daylight. They and ε are means over polarisations. The film is free-standing and has that mean ε, and the sunlight is AM1.5G. The sphere is far smaller than the wavelength, and a value for a range is a mean over photon energy. The dip is the lowest clear local minimum from 390 to 750 nm, and its place is only rough.", "The lowest plasmon is taken as the first energy at which ε₁ rises through zero with an ε₂ under 2, or under 5 if that zero is sharp. The strongest peak of energy loss can lie far higher. Over 8 eV ε₁ often grazes zero, so the plasmon can be many eV wide, and another zero could have counted. Its energy hasn't been tested against measurement."], "values": {"unscreened_plasma_energy_of_free_electrons_eV": 5.16, "least_unscreened_plasma_energy_over_polarisations_eV": 3.73, "polarisation_of_plasmon_and_onset": "across c", "lowest_plasmon_eV": 11.83, "interband_onset_eV": null, "reflectance_percent": {"450 nm": 42, "550 nm": 62, "633 nm": 70, "650 nm": 71}, "permittivity_at_633_nm": {"ε1": -11, "ε2": 9.7}, "dip_in_reflectance": {"wavelength_nm": 400, "reflectance_percent": 33}, "interband_ε2": {"0.5 eV": 75, "0.75 eV": 39, "1 eV": 26, "1.25 eV": 22, "1.5 eV": 20, "2 eV": 8.9, "3 eV": 5.3, "5 eV": 6.7}, "plasmonic_quality_−ε1/ε2_at_633_nm": 1.1, "colour_CIELAB": {"L*": 83, "a*": -1, "b*": 19, "C*": 19}, "sunlight_absorbed_by_an_opaque_piece_percent": 32, "daylight_through_a_10_nm_film_percent": 44, "width_of_hyperbolic_range_eV": 0.0, "absorption_of_a_small_sphere_in_water_um2_per_um3": {"400 to 700 nm": 33, "700 to 1350 nm": 4.6}, "mean_interband_ε2_from_800_to_2500_nm": 32}, "structure": {"cell": {"a": 4.559, "c": 10.927}, "sites": [["Ca", "2g", 0, 0.5, 0.2436], ["Pd", "1a", 0, 0, 0], ["Pd", "2g", 0, 0.5, 0.6299], ["Au", "1b", 0.5, 0.5, 0], ["Sn", "1c", 0.5, 0.5, 0.5], ["Sn", "1d", 0, 0, 0.5], ["Sn", "2g", 0, 0.5, 0.8676]], "relaxed_in": "r²SCAN", "starting_structure": "a calculated one from the Alexandria database"}, "ground_state": {"method": "r²SCAN", "program": "dft", "energy_above_hull_meV_per_atom": 50, "magnetic_order": "none"}, "notes_on_the_results": {"notes": ["The free electrons' plasma energy is 5.16 eV (5.7 across c and 3.7 along c). The plasmon is given for light polarised across c, where the crystal conducts best. That polarisation's ε₁ first rises through zero at 3.39 eV, but with an ε₂ of 6.0 that is too damped to count as a plasmon. The lowest zero that is sharp, or has little loss, is the plasmon at 11.83 eV. By axis, the lowest plasmons are: none under 8 eV (a zero at 3.39 eV is too damped) across c and 2.84 eV along c.", "Up to 8 eV, the mean ε₂ of the transitions between bands has a local peak of 7.6 at 4.0 eV. For light polarised across c, the ε₂ of the transitions between bands is already over 1 at 0.3 eV, the lowest energy that is looked at, so no onset is given. A clear window, in which it stays under 1 just above the plasmon, is looked for only where the plasmon lies under 5 eV.", "Between 0.5 and 5 eV, a small sphere of it in water absorbs with its most prominent peak at 2.67 eV, where its cross-section for each volume is 54 μm² per μm³ and ε is −2.5 + 3.7i for the polarisation that absorbs most. By 5 eV that cross-section has risen further, to 70. The sphere's plasmon needs ε₁ near −3.5 and a small ε₂.", "From 3.76 eV to 4.71 eV, ε₁ is negative for one polarisation and positive for another, and that is the widest of several such stretches. But to count as hyperbolic it has to be larger in size than ε₂ in both, and no such range is 0.05 eV wide. Within that stretch it comes nearest at 4.07 eV, where ε is 0.97 + 7.3i across c and −1.1 + 8.3i along c."]}, "run_times": {"this_property": ["r²SCAN single point with independent-particle optics (10 atoms, 256 k-points, 128-point k-mesh for the optics, 167 bands, k·p interpolation between the k-points): 2.4 min on 4 vCPUs (AMD EPYC)."]}}